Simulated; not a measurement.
{"formula": "MgIn2S4", "space_group": "P4_122", "property": "spin–orbit splittings at the band edges", "method": {"name": "r²SCAN with spin–orbit coupling", "program": "dft", "known_error": "In our tests on 11 semiconductors with no atom heavier than tellurium, r²SCAN's split-off energies were typically 5% under the measured ones (in Carrier and Wei, arXiv:cond-mat/0403409), while its gaps are usually too narrow, and its spin splittings have had only one test against measurement (Sakano et al., arXiv:1205.3005)."}, "notes": ["The bands, and so the gap, were made self-consistent with spin–orbit coupling, with no atom moved.", "The remaining notes are on the crystal's structure and ground state.", "The gap in r²SCAN is typically 20 to 30% too narrow, by our tests."], "structure": {"cell": {"a": 7.611, "c": 10.76}, "sites": [["Mg", "4a", 0, 0.2419, 0], ["In", "4b", 0.5, 0.2398, 0], ["In", "4c", 0.2512, 0.2512, 0.375], ["S", "8d", 0.0125, 0.2469, 0.76], ["S", "8d", 0.2476, 0.4785, 0.9932]], "relaxed_in": "r²SCAN", "starting_structure": "a calculated one from the Open Quantum Materials Database"}, "values": {"r²SCAN_gap_without_the_coupling_eV": 1.59, "r²SCAN_gap_with_the_coupling_eV": 1.59, "valence_top_at": "X", "conduction_bottom_at": "Γ", "valence_spin_splitting_meV": 0, "valence_spin_splitting_coefficient_α_eV_Å": "under 0.05", "conduction_spin_splitting_meV": 0, "conduction_spin_splitting_coefficient_α_eV_Å": "under 0.05"}, "ground_state": {"method": "r²SCAN", "program": "dft", "energy_above_hull_meV_per_atom": 0, "magnetic_order": "none"}, "notes_on_the_results": {"notes": ["Without the coupling, neither edge is a threefold level that lies clear of the other bands, so no split-off energy is given.", "Spins at the valence edge: the band's two branches lie within 1 meV of each other. Near X they have no splitting that is linear in k, or one with a coefficient under 0.05 eV Å. The fit gives about 0.007, which is too small to be resolved here.", "Spins at the conduction edge: the band's two branches lie within 1 meV of each other. Near Γ they have no splitting that is linear in k, or one with a coefficient under 0.05 eV Å."]}, "run_times": {"this_property": ["r²SCAN+SOC single point with band energies (28 atoms, 3×3×3 k-mesh, with a search for the band edges over many further k-points): 1.8 min on 16 vCPUs (AMD EPYC)."]}}